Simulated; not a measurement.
{"formula": "Ca2MnWN4", "space_group": "Pmn2_1", "property": "electric field gradients and quadrupole couplings", "method": {"name": "r²SCAN", "program": "dft", "known_error": "In our tests on 74 crystals, none a known magnet or with a U, 83 quadrupole couplings lay typically 10% from the measured ones, but small ones can be far off, and in four salts with nearly degenerate d orbitals Fe's Mössbauer splittings were mostly 1.6 to 3 times too large."}, "notes": ["The gradients are for atoms at rest. Vzz is the tensor's principal value of largest size. A coupling is the size of eQVzz/h, for the isotope's tabulated quadrupole moment Q (Stone, IAEA, INDC(NDS)-0833, 2021). A site's number counts its element's sites in the structure's order.", "Spin–orbit coupling is left out, which can move the gradients at and beside W. In our tests it moved some heavy elements' by next to nothing, and Bi's in Bi₂Se₃ by over half.", "We haven't compared a gradient at W with measurement, so the known error doesn't cover it.", "The gradients are those of the magnetic state, whose order, uneven filling of the orbitals or slight distortion can give a site a gradient or an asymmetry that the structure's symmetry forbids. Where it makes a site's atoms differ, the largest is given. An NQR line leaves out the hyperfine field of that order, which would split it.", "The remaining notes are on the crystal's structure and ground state.", "r²SCAN can choose the wrong magnetic order, or give one to a crystal that really has none."], "caution": "Some of these results are doubtful; see the notes after them.", "structure": {"cell": {"a": 7.095, "b": 6.337, "c": 5.435}, "sites": [["Ca", "4b", 0.2475, 0.1811, 0], ["Mn", "2a", 0, 0.3327, 0.4887], ["W", "2a", 0, 0.6608, 0.9772], ["N", "2a", 0, 0.3939, 0.119], ["N", "2a", 0, 0.628, 0.6397], ["N", "4b", 0.2266, 0.8079, 0.0504]], "relaxed_in": "r²SCAN", "starting_structure": "a calculated one from the Alexandria database"}, "values": {"sites": {"Ca": {"Vzz_1e21_V_per_m2": -2.71, "asymmetry": 0.41, "isotope": "43Ca", "quadrupole_coupling_size_MHz": 2.67, "highest_NQR_line_MHz": 0.563}, "Mn": {"Vzz_1e21_V_per_m2": 1.67, "asymmetry": 0.06, "Vzz_axis": "at 43° to its shortest bond (to N)", "isotope": "55Mn", "quadrupole_coupling_size_MHz": 13.3, "highest_NQR_line_MHz": 3.99}, "W": {"Vzz_1e21_V_per_m2": 17.2, "asymmetry": 0.54}, "N1": {"Vzz_1e21_V_per_m2": 1.54, "asymmetry": 0.03, "isotope": "14N", "quadrupole_coupling_size_MHz": 0.759, "highest_NQR_line_MHz": 0.575}, "N2": {"Vzz_1e21_V_per_m2": 1.3, "asymmetry": 0.35, "isotope": "14N", "quadrupole_coupling_size_MHz": 0.64, "highest_NQR_line_MHz": 0.536}, "N3": {"Vzz_1e21_V_per_m2": 1.76, "asymmetry": 0.95, "isotope": "14N", "quadrupole_coupling_size_MHz": 0.871, "highest_NQR_line_MHz": 0.859}}}, "ground_state": {"method": "r²SCAN", "program": "dft", "energy_above_hull_meV_per_atom": 21, "magnetic_order": "antiferromagnetic"}, "notes_on_the_results": {"notes": ["Among the atoms of Mn, Vzz lies along 2 different directions.", "By Löwdin's projections, Mn's d orbitals hold 5.32 electrons, and dxy + dx²−y² − (dxz + dyz)/2 − dz² is +0.01, with z along the axis of Vzz. These counts move charge from anions to cations, so they compare only between sites with like neighbours, and to about 0.03 electron. A positive imbalance makes Vzz more positive, but uneven p orbitals, which aren't counted, often outweigh it.", "Where the asymmetry is near 1, Vzz's sign and axis say little.", "The remaining notes are on the crystal's structure and ground state.", "Without a U, the gap in r²SCAN of a compound with moments on an open d shell can be several times too narrow."]}, "run_times": {"this_property": ["r²SCAN single point with electric field gradients (32 atoms, 90 k-points, spin-polarised): 58 s on 16 vCPUs (AMD EPYC).", "r²SCAN single point (32 atoms, 90 k-points, spin-polarised): 64 s on 16 vCPUs (AMD EPYC).", "Together these used 33 vCPU-minutes."]}}